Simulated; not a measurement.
{"formula": "Ba2Ag3InSn4", "space_group": "P-4m2", "property": "electric field gradients and quadrupole couplings", "method": {"name": "r²SCAN", "program": "dft", "known_error": "In our tests on 74 crystals, 83 quadrupole couplings of various elements lay typically 10% from the measured ones, and within 25% four times in five, though small ones can be far off."}, "notes": ["The gradients are for atoms at rest. Vzz is the tensor's principal value of largest size. A coupling is the size of eQVzz/h, for the isotope's tabulated quadrupole moment Q (Stone, IAEA, INDC(NDS)-0833, 2021). A site's number counts its element's sites in the structure's order.", "Spin–orbit coupling is left out, which can move the gradients at and beside In and Sn. In our tests it moved some heavy elements' by next to nothing, and Bi's in Bi₂Se₃ by over half."], "caution": "Some of these results are doubtful; see the notes after them.", "values": {"sites": {"Ba": {"Vzz_1e21_V_per_m2": 3.91, "asymmetry": 0.8, "isotope": "137Ba", "quadrupole_coupling_size_MHz": 22.3, "highest_NQR_line_MHz": 12.3}, "Ag1": {"Vzz_1e21_V_per_m2": -4.33, "asymmetry": 0.0}, "Ag2": {"Vzz_1e21_V_per_m2": -3.23, "asymmetry": 0.12}, "In": {"Vzz_1e21_V_per_m2": -6.35, "asymmetry": 0.0, "Vzz_axis": "along c", "isotope": "115In", "quadrupole_coupling_size_MHz": 119, "highest_NQR_line_MHz": 19.8}, "Sn1": {"Vzz_1e21_V_per_m2": -18.9, "asymmetry": 0.0}, "Sn2": {"Vzz_1e21_V_per_m2": -18.5, "asymmetry": 0.0}, "Sn3": {"Vzz_1e21_V_per_m2": 5.79, "asymmetry": 0.13}}}, "structure": {"cell": {"a": 4.783, "c": 12.037}, "sites": [["Ba", "2g", 0, 0.5, 0.2514], ["Ag", "1a", 0, 0, 0], ["Ag", "2g", 0, 0.5, 0.6312], ["In", "1b", 0.5, 0.5, 0], ["Sn", "1c", 0.5, 0.5, 0.5], ["Sn", "1d", 0, 0, 0.5], ["Sn", "2g", 0, 0.5, 0.8609]], "relaxed_in": "r²SCAN", "starting_structure": "a calculated one from the Alexandria database"}, "ground_state": {"method": "r²SCAN", "program": "dft", "energy_above_hull_meV_per_atom": 0, "magnetic_order": "none"}, "notes_on_the_results": {"notes": ["By Löwdin's projections, In's p orbital along the axis of Vzz holds 0.73 electrons, and the two across it 0.69 each on average. These counts move charge from anions to cations, so they compare only between sites with like neighbours, and to about 0.03 electron. In our tests an imbalance of under 0.2 electron followed the gradient poorly.", "At Ba, Ag1, Ag2, Sn1, Sn2 and Sn3, a coarser mesh of k-points may change the gradient by up to a quarter, or by 0.04 × 10²¹ V/m² where it is small.", "Where the asymmetry is near 1, Vzz's sign and axis say little."]}, "run_times": {"this_property": ["r²SCAN single point with electric field gradients, 2 runs (10 atoms): 19 s (726 k-points) and 30 s (1,440 k-points) on 16 vCPUs (AMD EPYC).", "r²SCAN single point (10 atoms, 324 k-points): 45 s on 4 vCPUs (AMD EPYC).", "Together these used 16 vCPU-minutes."]}}